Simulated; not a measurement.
{"formula": "Cs4MgCl6", "space_group": "R-3c", "property": "electric field gradients and quadrupole couplings", "method": {"name": "r²SCAN+rVV10", "program": "dft", "known_error": "In our tests on 74 crystals, 83 quadrupole couplings of various elements lay typically 10% from the measured ones, and within 25% four times in five, though small ones can be far off."}, "notes": ["The gradients are for atoms at rest. Vzz is the tensor's principal value of largest size. A coupling is the size of eQVzz/h, for the isotope's tabulated quadrupole moment Q (Stone, IAEA, INDC(NDS)-0833, 2021). A site's number counts its element's sites in the structure's order.", "The remaining notes are on the crystal's structure and ground state.", "The gap of a halide in r²SCAN+rVV10 is typically 25 to 35% too narrow, by our tests."], "values": {"sites": {"Cs1": {"Vzz_1e21_V_per_m2": -17.0, "asymmetry": 0.0, "isotope": "133Cs", "quadrupole_coupling_size_MHz": 1.41, "highest_NQR_line_MHz": 0.303}, "Cs2": {"Vzz_1e21_V_per_m2": -8.08, "asymmetry": 0.09, "isotope": "133Cs", "quadrupole_coupling_size_MHz": 0.67, "highest_NQR_line_MHz": 0.143}, "Mg": {"Vzz_1e21_V_per_m2": -0.01, "asymmetry": 0.0, "isotope": "25Mg", "quadrupole_coupling_size_MHz": 0.047, "highest_NQR_line_MHz": 0.014}, "Cl": {"Vzz_1e21_V_per_m2": 4.63, "asymmetry": 0.19, "Vzz_axis": "towards a neighbouring Mg", "isotope": "35Cl", "quadrupole_coupling_size_MHz": 9.15, "highest_NQR_line_MHz": 4.6}}}, "structure": {"cell": {"a": 12.649, "c": 16.354}, "sites": [["Cs", "6a", 0, 0, 0.25], ["Cs", "18e", 0.3615, 0, 0.25], ["Mg", "6b", 0, 0, 0], ["Cl", "36f", 0.018, 0.1735, 0.4099]], "relaxed_in": "r²SCAN+rVV10", "starting_structure": "a calculated one from the Alexandria database"}, "ground_state": {"method": "r²SCAN+rVV10", "program": "dft", "energy_above_hull_meV_per_atom": 21, "magnetic_order": "none"}, "notes_on_the_results": {"notes": ["By Löwdin's projections, Cl's p orbital along the axis of Vzz holds 1.85 electrons, and the two across it 1.85 each on average. These counts move charge from anions to cations, so they compare only between sites with like neighbours, and to about 0.03 electron. In our tests an imbalance of under 0.2 electron followed the gradient poorly."]}, "run_times": {"this_property": ["r²SCAN+rVV10 single point with electric field gradients (22 atoms, 54 k-points): 11 s on 16 vCPUs (Intel Xeon).", "r²SCAN+rVV10 single point (22 atoms, 54 k-points): 21 s on 16 vCPUs (Intel Xeon).", "Together these used 8.5 vCPU-minutes."]}}